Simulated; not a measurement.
{"formula": "CaCuP2O7", "space_group": "P2_1/c", "property": "altermagnetism and spin splitting", "method": {"name": "r²SCAN+U (U = 3 eV on Cu)", "program": "dft", "known_error": "Its classing of a given order agreed with a second analysis for all 137 antiferromagnets in our tests, and r²SCAN overstated the largest splitting by 40% in the one metal that we set against photoemission (Yang et al., arXiv:2405.12575)."}, "notes": ["These values belong to the calculated collinear order, which may well not be the real one, and another order would have others.", "A mean splitting is over a k-mesh with points where symmetry allows no splitting, which in our tests made it typically 5% too low, and can hide most of a small one.", "The remaining notes are on the crystal's structure and ground state.", "In our tests on ten oxides and oxychlorides of divalent Cu, the gap in r²SCAN with a U missed measured ones by 0.4 eV on average, and was from 1.0 too narrow to 0.4 too wide.", "r²SCAN+U can choose the wrong magnetic order, or give one to a crystal that really has none."], "caution": "The crystal's structure or ground state is in some doubt; see the notes after the results.", "values": {"is_altermagnet": true, "largest_spin_moment_within_a_sphere_μB": 0.75, "wave_type": "d", "mean_splitting_in_the_top_1_eV_of_filled_states_eV": 0.012, "mean_splitting_in_the_bottom_1_eV_of_empty_states_eV": 0.001, "largest_splitting_in_those_filled_states_eV": 0.077, "is_clearly_below_other_sorts_of_order": false, "best_other_order_less_best_altermagnet_meV_per_magnetic_atom": null}, "structure": {"cell": {"a": 5.225, "b": 8.044, "c": 13.274, "beta": 111.66}, "sites": [["Ca", "4e", 0.013, 0.179, 0.2245], ["Cu", "4e", 0.3134, 0.6402, 0.6105], ["P", "4e", 0.3267, 0.2017, 0.0154], ["P", "4e", 0.4121, 0.0275, 0.6647], ["O", "4e", 0.1151, 0.1861, 0.9025], ["O", "4e", 0.1802, 0.0434, 0.7064], ["O", "4e", 0.2511, 0.1026, 0.0996], ["O", "4e", 0.3112, 0.1056, 0.5461], ["O", "4e", 0.3286, 0.6225, 0.7657], ["O", "4e", 0.3739, 0.6655, 0.4715], ["O", "4e", 0.4981, 0.6497, 0.1548]], "relaxed_in": "r²SCAN+U (U = 3 eV on Cu)", "starting_structure": "a measured one from the Crystallography Open Database"}, "ground_state": {"method": "r²SCAN+U", "program": "dft", "energy_above_hull_meV_per_atom": 0, "magnetic_order": "antiferromagnetic", "kind_of_order_is_decided_in_this_method": false}, "notes_on_the_results": {"notes": ["In the calculated order, spins are parallel out to 5.22 Å, and opposed in all of the Cu–Cu pairs at 5.33 Å and in none at 6.76 Å. The real crystal's pattern can be another.", "It is an altermagnet, of d-wave type. No translation or inversion takes one spin's atoms to the other's, but a twofold screw rotation does. So the two spins' bands are split, with a sign that changes across two surfaces through Γ. Of the orders that were searched, the best that isn't an altermagnet came out no higher than it. That compares the best order of each sort on the structure and k-points of the search's rougher runs, and so leaves out what each gains by relaxing.", "The splittings leave out spin–orbit coupling, and are between each band and the same band of the other spin at its k-point. The largest splitting found in the top 1 eV of the filled states is 0.077 eV, between −0.90 and −0.82 eV from the valence top, at a point near k = (0.25, 0.33, 0.25). Bands are paired in order of energy, which understates a splitting where they cross. Here k is in the reciprocal axes of the conventional cell.", "The remaining notes are on the crystal's structure and ground state.", "The magnetic order is undecided, since the lowest states are too close to rank with confidence.", "The gap depends on the order: in r²SCAN+U and on the same k-points, another state, with a net moment of 0.5 μB per formula unit, has a gap that is 0.08 eV narrower."]}}